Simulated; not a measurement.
{"formula": "Sm2Mn3Sb4S12", "space_group": "P-1", "property": "relaxed structure and ground state", "method": {"name": "PBEsol", "program": "our DFT code", "in_general": "The crystal is relaxed with density functional theory in our DFT code, a plane-wave PAW code, using PBEsol, a GGA functional, with spin. DFT starts from a learned potential's guess (PET-MAD or PET-OMat) where that lies near the starting structure, and from the starting structure too where the guess goes far. A few collinear magnetic orders are tried wherever a moment survives, and the relaxation keeps the starting symmetry unless such an order lowers it. All this is at 0 K, for perfectly ordered crystals, without zero-point energy, spin–orbit coupling, a Hubbard U or long-range dispersion forces.", "caveats": ["Sm's empty 4f level may really lie below the conduction band, and narrow the gap.", "Holding 4f in the core can leave false steps in formation energy against La and Lu, which keep it in the valence. We haven't measured them in PBEsol. A frozen 4f shell overstates the lanthanides' contraction. In our r²SCAN tests against measured cells, insulators' volumes were typically 2% too large with Pr or Nd and 1 to 2% too small with Dy to Tm, against 0.5% too large with Y, La or Lu.", "Our PAW files hold the 4f electrons of Sm in the core, as those of a trivalent ion, so its 4f moments and levels are left out unless a method treats that shell by name."]}, "notes": ["Sm is calculated as trivalent, with its 4f electrons held in the core, so their moment and levels are left out. Its PAW file is pslibrary's, regenerated by Quantum ESPRESSO 7.5's atomic code with an added f projector that was set by agreement with VASP.", "Holding 4f in the core can leave false steps in formation energy against La and Lu, which keep it in the valence. We haven't measured them in PBEsol. A frozen 4f shell overstates the lanthanides' contraction. In our r²SCAN tests against measured cells, insulators' volumes were typically 2% too large with Pr or Nd and 1 to 2% too small with Dy to Tm, against 0.5% too large with Y, La or Lu. Sm's empty 4f level may really lie below the conduction band, and narrow the gap."], "values": {"volume_Å3_per_atom": 20.71, "density_g_per_cm3": 5.11, "formation_energy_eV_per_atom": -0.79, "band_gap_eV": 0.57, "least_direct_gap_eV": 0.76, "magnetic_order_without_4f_moments": "antiferromagnetic", "net_spin_moment_without_4f_moments_μB_per_formula_unit": 0.0, "largest_atomic_spin_moment_without_4f_moments_μB": 3.92}, "structure": {"cell": {"a": 3.824, "b": 9.939, "c": 11.816, "alpha": 92.97, "beta": 98.63, "gamma": 100.65}, "sites": [["Sm", "2i", 0.1113, 0.3406, 0.8612], ["Mn", "1a", 0, 0, 0], ["Mn", "2i", 0.2493, 0.9933, 0.3859], ["Sb", "2i", 0.2796, 0.7352, 0.8137], ["Sb", "2i", 0.4785, 0.338, 0.5445], ["S", "2i", 0.0816, 0.4763, 0.6506], ["S", "2i", 0.1363, 0.0778, 0.1989], ["S", "2i", 0.176, 0.8619, 0.5477], ["S", "2i", 0.2671, 0.4419, 0.1021], ["S", "2i", 0.4178, 0.8226, 0.0238], ["S", "2i", 0.476, 0.1943, 0.7094]], "relaxed_in": "PBEsol", "starting_structure": "a measured one from the Crystallography Open Database", "before_relaxation": {"space_group": "C2/m", "cell": {"a": 19.878, "b": 3.903, "c": 14.875, "beta": 126.63}, "sites": [["Sm", "4i", 0.24, 0, 0.1333], ["Mn", "2a", 0, 0, 0], ["Mn", "4i", 0.1987, 0, 0.3779], ["Sb", "4i", 0.1056, 0, 0.551], ["Sb", "4i", 0.4627, 0, 0.1893], ["S", "4i", 0.0561, 0, 0.1966], ["S", "4i", 0.1702, 0, 0.8946], ["S", "4i", 0.2549, 0, 0.7081], ["S", "4i", 0.348, 0, 0.5503], ["S", "4i", 0.3959, 0, 0.9754], ["S", "4i", 0.4107, 0, 0.346]]}}, "measured": ["The calculation began from the structure of COD 4316011 (Zhao et al., Inorganic Chemistry, 2010, doi:10.1021/ic9025206)."], "notes_on_the_results": {"notes": ["Relaxed Sm₂Mn₃Sb₄S₁₂: space group P-1, 21 atoms in the primitive cell, 20.71 Å³ per atom, 5.11 g/cm³", "The crystal began in space group C2/m with 21 atoms in the primitive cell, and lost some of that symmetry.", "Neighbours: Sm has 8 S at 2.86 to 2.92 Å. Mn1 has 6 S (2 at 2.39, 2 at 2.59 and 2 at 2.63 Å) [MnS₆ octahedron, uneven bonds, angles 86 to 94°]. Mn2 has 6 S (5 at 2.39 to 2.59 and 1 at 3.06 Å) and 1 Mn at 3.05 Å [MnS₆ octahedron, uneven bonds, angles 80 to 102°]. Sb1 has 6 S at 2.53 to 3.04 Å [1 more S at 3.44 Å]. Sb2 has 5 S at 2.48 to 2.92 Å [1 more S at 3.46 Å]. S1 has 3 Sb (1 at 2.56, 1 at 2.63 and 1 at 3.04 Å) and 1 Sm at 2.89 Å. S2 has 2 Mn at 2.39 and 2.41 Å (141° apart) and 2 Sb at 2.66 Å. S3 has 3 Mn (2 at 2.39 and 1 at 2.54 Å) and 2 Sb at 2.84 and 2.92 Å. S4 has 2 Sb at 2.81 Å and 3 Sm (2 at 2.86 and 1 at 2.91 Å). S5 has 1 Sb at 2.53 Å, 2 Mn at 2.59 and 2.63 Å and 2 Sm at 2.88 and 2.90 Å. S6 has 1 Sb at 2.48 Å, 2 Mn at 2.59 and 3.06 Å and 2 Sm at 2.89 and 2.92 Å. The shortest Sb–Sb distance is 3.42 Å, Mn–Sb 3.71 Å, Sm–Mn 3.82 Å, Sm–Sm 3.82 Å and Sm–Sb 3.94 Å.", "Formation energy: −0.790 eV per atom, from rhombohedral Sm (space group R-3m), α-Mn (space group I-43m, taken as ferrimagnetic, unlike the real metal), rhombohedral Sb (space group R-3m) and orthorhombic S₈ (space group Fddd).", "Magnetism: antiferromagnetic, with no net moment. Spins are opposed in all of the Mn2–Mn2 pairs at 3.05 Å and in none at 3.54 Å. The spins form alternating (102) layers, 2.9 Å apart. The pairs that S bridges at over 140° are Mn–S–Mn at 4.52 Å (141°), all opposed. The moments within atomic spheres, whose radii are about 0.4 of each atom's shortest bond and so grow with it, are Mn1 ±3.92, Mn2 ±3.83 μB. Sm's 4f moment is left out, since its 4f electrons are held in the core.", "This is the lowest state found from 17 collinear starts. On one structure from earlier in the search, far from the final one, rougher runs with fewer k-points give the states these energies in meV per Mn, by the share of pairs that are opposed: this order (half of Mn2–Mn2 at 3.27 Å, all of Mn1–Mn2 at 4.51 Å and half of Mn1–Mn1 at 9.95 Å), −126; half of Mn2–Mn2 at 3.27 Å, none of Mn1–Mn2 at 4.51 Å and half of Mn1–Mn1 at 9.95 Å, −94; all of Mn2–Mn2 at 3.27 Å, half of Mn1–Mn2 at 4.51 Å and none of Mn1–Mn1 at 9.95 Å, −93; parallel, 0. With each relaxed and with the full k-points, this state lies 98 meV per Mn below parallel spins. The list leaves out further states, from −51 up. In the list, the states at −93 and 0 are metals.", "Band gap (PBEsol): 0.57 eV, indirect. The least direct gap is 0.76 eV. That is in the zone of the magnetic cell, which is twice as large as the crystal's primitive cell and folds its bands."]}, "run_times": {"this_calculation": ["The learned potential PET-OMat, first guess at the structure, which DFT may not use (21 atoms): 16 s on 4 vCPUs (AMD EPYC).", "Our DFT code, PBEsol single point (21 atoms, 24 k-points, spin-polarised): 47 s on 4 vCPUs (AMD EPYC).", "Our DFT code, PBEsol single point, 22 runs (spin-polarised): from 14 s (21 atoms, 80 k-points, light settings) to 2.1 min (42 atoms, 48 k-points, light settings) on 16 vCPUs, summing to 15 min.", "Our DFT code, PBEsol relaxation, 2 runs (spin-polarised): 2.7 min (21 atoms, 96 k-points, 9 steps) and 5.3 min (42 atoms, 24 k-points, 13 steps) on 16 vCPUs.", "Our DFT code, PBEsol single point with band energies, 3 runs (42 atoms, 60 k-points, spin-polarised): from 1.9 min (bands at 45 k-points) to 4.9 min (bands at 117 k-points) on 16 vCPUs, summing to 9.8 min.", "Together these used 8.8 vCPU-hours."]}}